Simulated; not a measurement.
{"formula": "C13H13ClN4O", "space_group": "P-1", "property": "spin–orbit splittings at the band edges", "method": {"name": "r²SCAN with spin–orbit coupling", "program": "dft", "known_error": "In our tests on 11 semiconductors with no atom heavier than tellurium, r²SCAN's split-off energies were typically 5% under the measured ones (in Carrier and Wei, arXiv:cond-mat/0403409), while its gaps are usually too narrow, and its spin splittings have had only one test against measurement (Sakano et al., arXiv:1205.3005)."}, "notes": ["The bands, and so the gap, were made self-consistent with spin–orbit coupling, with no atom moved.", "The crystal has an inversion, which with time reversal keeps every level twofold, so no band's spins are split.", "Coordinates of k are in the reciprocal axes of the conventional cell.", "The remaining notes are on the crystal's structure and ground state.", "In a crystal of molecules, the gap in r²SCAN+rVV10 was typically 35 to 45% narrower than by G₀W₀ in our tests."], "values": {"r²SCAN_gap_without_the_coupling_eV": 2.8, "r²SCAN_gap_with_the_coupling_eV": 2.8, "valence_top_at": "Γ", "conduction_bottom_at": "zone-boundary point k = (0, 0.5, 0.5)", "valence_spin_splitting_meV": 0, "valence_spin_splitting_coefficient_α_eV_Å": 0, "conduction_spin_splitting_meV": 0, "conduction_spin_splitting_coefficient_α_eV_Å": 0}, "structure": {"cell": {"a": 8.044, "b": 8.755, "c": 9.086, "alpha": 82.39, "beta": 82.4, "gamma": 73.92}, "sites": [["C", "2i", 0.0035, 0.0148, 0.1867], ["C", "2i", 0.0525, 0.2234, 0.6645], ["C", "2i", 0.0667, 0.371, 0.6945], ["C", "2i", 0.0877, 0.2413, 0.0961], ["C", "2i", 0.1426, 0.1555, 0.5369], ["C", "2i", 0.1766, 0.9, 0.8247], ["C", "2i", 0.175, 0.4474, 0.5996], ["C", "2i", 0.2003, 0.7351, 0.8606], ["C", "2i", 0.2421, 0.7722, 0.2161], ["C", "2i", 0.2527, 0.2318, 0.4431], ["C", "2i", 0.2694, 0.3776, 0.4749], ["C", "2i", 0.3101, 0.9814, 0.8319], ["C", "2i", 0.3412, 0.7816, 0.3441], ["H", "2i", -0.0034, 0.4243, 0.7933], ["H", "2i", 0.1294, 0.0414, 0.5134], ["H", "2i", 0.1855, 0.4254, -0.0001], ["H", "2i", 0.1857, 0.5617, 0.6244], ["H", "2i", 0.2478, 0.6482, 0.2043], ["H", "2i", 0.2791, 0.7433, 0.4518], ["H", "2i", 0.2628, 0.1123, 0.8255], ["H", "2i", 0.2987, 0.8235, 0.1126], ["H", "2i", 0.3245, 0.1779, 0.345], ["H", "2i", 0.3401, 0.2443, 0.0535], ["H", "2i", 0.3513, 0.903, 0.345], ["H", "2i", 0.3562, 0.4365, 0.4027], ["H", "2i", 0.473, 0.7038, 0.3299], ["O", "2i", 0.4625, 0.9184, 0.8516], ["N", "2i", 0.0556, 0.8568, 0.2355], ["N", "2i", 0.0776, 0.6618, 0.9017], ["N", "2i", 0.1306, 0.0864, 0.1447], ["N", "2i", 0.2156, 0.31, 0.0453], ["Cl", "2i", 0.4082, 0.6062, 0.8531]], "relaxed_in": "r²SCAN+rVV10", "starting_structure": "a measured one from the Crystallography Open Database"}, "ground_state": {"method": "r²SCAN+rVV10", "program": "dft", "energy_above_hull_meV_per_atom": 241, "magnetic_order": "none"}, "notes_on_the_results": {"notes": ["Without the coupling, neither edge is a threefold level that lies clear of the other bands, so no split-off energy is given."]}, "run_times": {"this_property": ["r²SCAN single point, 2 runs (64 atoms): 6 s (3×3×3 k-mesh) and 26 s (80 k-points) on 16 vCPUs.", "r²SCAN single point with band energies, 2 runs (64 atoms, 3×3×3 k-mesh): 7 s (bands at 15 k-points) and 14 s (bands at 94 k-points) on 16 vCPUs (AMD EPYC).", "r²SCAN+SOC single point with band energies (64 atoms, 3×3×3 k-mesh, with a search for the band edges over many further k-points): 19 s on 16 vCPUs (AMD EPYC).", "Together these used 19 vCPU-minutes."]}}